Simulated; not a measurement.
{"formula": "Ni5Pt7", "space_group": "Cmmm", "property": "electric field gradients and quadrupole couplings", "method": {"name": "r²SCAN", "program": "our DFT code", "known_error": "These runs use our DFT code's usual PAW data, as the ground state did."}, "notes": ["The gradients are for atoms at rest. Vzz is the tensor's principal value of largest size. A coupling is the size of eQVzz/h, for the isotope's tabulated quadrupole moment Q (Stone, IAEA, INDC(NDS)-0833, 2021). A site's number counts its element's sites in the structure's order.", "Spin–orbit coupling is left out, which can move the gradients at and beside Pt. In our tests it moved some heavy elements' by next to nothing, and Bi's in Bi₂Se₃ by over half.", "The gradients are those of the magnetic state, whose order, uneven filling of the orbitals or slight distortion can give a site a gradient or an asymmetry that the structure's symmetry forbids. Where it makes a site's atoms differ, the largest is given. An NQR line leaves out the hyperfine field of that order, which would split it.", "The remaining notes are on the crystal's structure and ground state.", "r²SCAN can give a metal moments that are too large, or that the real one lacks, and can choose the wrong order."], "caution": "Some of these results are doubtful; see the notes after them.", "structure": {"cell": {"a": 5.395, "b": 16.004, "c": 3.782}, "sites": [["Ni", "2a", 0, 0, 0], ["Ni", "4f", 0.25, 0.25, 0.5], ["Ni", "4i", 0, 0.1652, 0], ["Pt", "2b", 0.5, 0, 0], ["Pt", "4i", 0, 0.3217, 0], ["Pt", "8q", 0.2428, 0.0877, 0.5]], "relaxed_in": "r²SCAN", "starting_structure": "a calculated one from the Alexandria database"}, "values": {"sites": {"Ni1": {"Vzz_1e21_V_per_m2": -4.62, "asymmetry": 0.21, "isotope": "61Ni", "quadrupole_coupling_size_MHz": 18.1, "highest_NQR_line_MHz": 9.12}, "Ni2": {"Vzz_1e21_V_per_m2": 2.52, "asymmetry": 0.43, "isotope": "61Ni", "quadrupole_coupling_size_MHz": 9.87, "highest_NQR_line_MHz": 5.09}, "Ni3": {"Vzz_1e21_V_per_m2": -3.42, "asymmetry": 0.02, "isotope": "61Ni", "quadrupole_coupling_size_MHz": 13.4, "highest_NQR_line_MHz": 6.69}, "Pt1": {"Vzz_1e21_V_per_m2": -2.14, "asymmetry": 0.49, "Vzz_axis": "along a (towards a neighbouring Ni)"}, "Pt2": {"Vzz_1e21_V_per_m2": -2.55, "asymmetry": 0.6, "Vzz_axis": "along c"}, "Pt3": {"Vzz_1e21_V_per_m2": -3.0, "asymmetry": 0.14, "Vzz_axis": "towards a neighbouring Pt"}}}, "ground_state": {"method": "r²SCAN", "program": "our DFT code", "energy_above_hull_meV_per_atom": 48, "magnetic_order": "ferromagnetic"}, "notes_on_the_results": {"notes": ["At Pt1, a coarser mesh of k-points changes the gradient by 9%.", "At Pt3, a coarser mesh of k-points changes the gradient by 10%.", "By Löwdin's projections in our DFT code, Pt1's d orbitals hold 8.99 electrons, and dxy + dx²−y² − (dxz + dyz)/2 − dz² is −0.04, with z along the axis of Vzz; Pt2's d orbitals hold 9.05 electrons, and dxy + dx²−y² − (dxz + dyz)/2 − dz² is +0.01, with z along the axis of Vzz; Pt3's d orbitals hold 9.01 electrons, and dxy + dx²−y² − (dxz + dyz)/2 − dz² is +0.05, with z along the axis of Vzz. These counts move charge from anions to cations, so they compare only between sites with like neighbours, and to about 0.03 electron. A positive imbalance makes Vzz more positive, but uneven p orbitals, which aren't counted, often outweigh it.", "The gradient at Pt1, Pt2 and Pt3 is what is left of large parts that cancel.", "The gradient at Ni1, Ni2 and Ni3 is less sure than the known error says. In our repeats of gradients over 0.3 × 10²¹ V/m² that passed our other checks, our DFT code's and VASP's sizes differed by over a quarter at 17 of 48 sites of Ni, against 4% of the sites of most other elements.", "At Ni1, Ni2 and Ni3, a coarser mesh of k-points may change the gradient by up to a quarter, or by 0.04 × 10²¹ V/m² where it is small.", "We haven't compared a gradient at Pt1, Pt2 and Pt3 with measurement, so the known error doesn't cover it."]}, "run_times": {"this_property": ["Our DFT code, r²SCAN single point with electric field gradients, 3 runs (12 atoms, 1,188 k-points, spin-polarised): 58 s to 2.1 min each on 16 vCPUs (Intel Xeon), summing to 4.3 min.", "Our DFT code, r²SCAN search for the lowest filling of the orbitals with electric field gradients (12 atoms, 1,188 k-points, spin-polarised): 5.1 min on 16 vCPUs (Intel Xeon).", "Our DFT code, r²SCAN single point with electric field gradients on a coarser k-mesh as a check (12 atoms, 486 k-points, spin-polarised): 3.6 min on 4 vCPUs (Intel Xeon).", "Our DFT code, r²SCAN single point (12 atoms, 486 k-points, spin-polarised): 2.4 min on 16 vCPUs (Intel Xeon).", "Together these used 3.4 vCPU-hours."]}}